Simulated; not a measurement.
{"series": "Wet etching of In(NH₂)₂(NH₃)–NHIn(NH₂)₂(NH₃), with 3 further water molecules", "what_changes": "the etchant", "about": "These values are gathered from the members' own records, and the series may have further members that aren't given here. A pair of members is compared in the methods that have both. The methods disagree on it if two put it in opposite orders, each by more than any stated margin, and it's otherwise too close to tell if one is within that margin. Signs are counted likewise. A percentage is null where the mean size is within the margin. Agreement between methods doesn't show that they're right.", "quantities": [{"quantity": "the free-energy barrier at 25 °C, in kJ/mol, as the largest rise from the separate reactants, their complex or an intermediate", "methods_and_checks": ["Each cluster is a free molecule, whose name gives the bond that breaks after a dash, or as atoms 1 and 2 of its SMILES, and one step's rate isn't a film's etch rate. The functionals' values are def2-TZVPD single points by PySCF 2.15.1, in SMD water unless another continuum is named, on B3LYP-D4's structures, which a learned potential proposed, and with B3LYP-D4's vibrations. Any CCSD(T) is Psi4 1.11's DLPNO, with MP2's correction to the basis limit and ωB97M-V's solvation. The separate reactants are the cluster alone, and the etchant with its waters, each at 1 mol/L but for water, which is pure. Every method's barrier is along the path whose top is the lowest found by ωB97M-V, though it may start from a minimum beside that path, and every method's highest free energy is on that same path, which needn't be the lowest by the other methods. These calculations missed their check against measurements. ωB97M-V's barriers are 13 kJ/mol (17%) off on average for molecules in water, and order 49 of 53 clearly different pairs rightly, but its differences are about as far off as the measured ones are large. Against films' etch rates it's 27 kJ/mol (30%) off for Si, Ge and their compounds, and 44 (54%) too low for metals' oxides. It orders only 24 of 35 clear pairs of films rightly, and wrongly makes nitride faster than silica in dilute HF, and Ge slower than Si in H₂O₂.", "A metal starts with at most four neighbours here, fewer than it has in many solids, and so may react far more easily than its film. Its levels include its uptake of water, which is taken to be fast, so they aren't like for like with a nonmetal's. It can take up only the case's own few waters, which it shares with any second metal, so it may still have too few.", {"for": ["OH⁻", "H₃O⁺ (hydrolysis)"], "about": "Water's own path also runs in such a bath, so a barrier above water's doesn't mean that this etchant slows the step."}, {"for": ["HF with H₃O⁺", "HCl"], "about": "The etchant's parts start together, and the cost of bringing them together from a dilute bath is left out."}], "members": [{"member": "water", "note": "Hydrolysis. The cluster's form has NH₂(In) and NH₂(In)(In) in place of the named form's NH(In)(In) and NH₃(In), since none was found that is clearly lower by ωB97M-V.", "ωB97M-V": 42.7, "PBE0-D3(BJ)": 40.2, "r²SCAN-D4": 42.2, "LC-ωPBE-D3(BJ)": 43.6, "ωB97M-V in C-PCM": 40.1}, {"member": "OH⁻", "note": "Hydrolysis. The cluster's form has NH₂(In) and NH₂(In)(In) in place of the named form's NH(In)(In) and NH₃(In), since none was found that is clearly lower by ωB97M-V.", "ωB97M-V": 44.4, "PBE0-D3(BJ)": 41.0, "r²SCAN-D4": 42.5, "LC-ωPBE-D3(BJ)": 44.5, "ωB97M-V in C-PCM": 41.3}, {"member": "H₃O⁺ (hydrolysis)", "note": "Hydrolysis. The cluster's form has NH₂(In) and NH₂(In)(In) in place of the named form's NH(In)(In) and NH₃(In), since none was found that is clearly lower by ωB97M-V.", "ωB97M-V": 77.9, "PBE0-D3(BJ)": 73.8, "r²SCAN-D4": 75.9, "LC-ωPBE-D3(BJ)": 79.1, "ωB97M-V in C-PCM": 76.1}, {"member": "HF", "note": "Binding first. The cluster's form has NH₂(In) and NH₂(In)(In) in place of the named form's NH(In)(In) and NH₃(In), since none was found that is clearly lower by ωB97M-V.", "ωB97M-V": 52.9, "PBE0-D3(BJ)": 52.7, "r²SCAN-D4": 53.7, "LC-ωPBE-D3(BJ)": 52.4, "ωB97M-V in C-PCM": 46.6}, {"member": "F⁻", "note": "Binding first. The cluster's form has NH₂(In) and NH₂(In)(In) in place of the named form's NH(In)(In) and NH₃(In), since none was found that is clearly lower by ωB97M-V.", "ωB97M-V": 43.3, "PBE0-D3(BJ)": 52.9, "r²SCAN-D4": 42.8, "LC-ωPBE-D3(BJ)": 51.0, "ωB97M-V in C-PCM": 51.2}, {"member": "HF₂⁻", "note": "Binding first. The cluster's form has NH₂(In) and NH₂(In)(In) in place of the named form's NH(In)(In) and NH₃(In), since none was found that is clearly lower by ωB97M-V.", "ωB97M-V": 52.3, "PBE0-D3(BJ)": 52.3, "r²SCAN-D4": 52.1, "LC-ωPBE-D3(BJ)": 53.5, "ωB97M-V in C-PCM": 51.1}, {"member": "HF with H₃O⁺", "note": "Binding first. Its zero leaves out the coming together of HF and H₃O⁺ from a dilute bath, whose free energy is +21 kJ/mol by ωB97M-V at 1 mol/L, from three waters round each. The cluster's form has NH₂(In) and NH₂(In)(In) in place of the named form's NH(In)(In) and NH₃(In), since none was found that is clearly lower by ωB97M-V.", "ωB97M-V": 85.6, "PBE0-D3(BJ)": 79.5, "r²SCAN-D4": 83.5, "LC-ωPBE-D3(BJ)": 86.6, "ωB97M-V in C-PCM": 83.1}, {"member": "HCl", "note": "Binding first. Its zero leaves out the coming together of Cl⁻ and H₃O⁺ from a dilute bath, whose free energy is +22 kJ/mol by ωB97M-V at 1 mol/L, from three waters round each. The cluster's form has NH₂(In) and NH₂(In)(In) in place of the named form's NH(In)(In) and NH₃(In), since none was found that is clearly lower by ωB97M-V.", "ωB97M-V": 64.9, "PBE0-D3(BJ)": 68.7, "r²SCAN-D4": 60.1, "LC-ωPBE-D3(BJ)": 70.8, "ωB97M-V in C-PCM": 70.2}, {"member": "H₂O₂, keeping its O–O bond", "note": "Binding first. The cluster's form has NH₂(In) and NH₂(In)(In) in place of the named form's NH(In)(In) and NH₃(In), since none was found that is clearly lower by ωB97M-V.", "ωB97M-V": 45.4, "PBE0-D3(BJ)": 44.2, "r²SCAN-D4": 45.8, "LC-ωPBE-D3(BJ)": 46.3, "ωB97M-V in C-PCM": 48.8}], "agreement": {"margin": 4.0, "all methods": {"on_each_member's_sign": {"agree": 9, "disagree": 0}, "on_each_pair's_order": {"agree": 25, "disagree": 1, "too_close_to_tell": 10}}, "PBE0-D3(BJ) against ωB97M-V": {"on_each_member's_sign": {"agree": 9, "disagree": 0}, "on_each_pair's_order": {"agree": 27, "disagree": 0, "too_close_to_tell": 9}, "mean_difference": -0.456, "mean_absolute_difference_as_percent_of_the_mean_size": 6.1, "mean_absolute_difference_in_changes_between_members_as_percent_of_their_mean_size": 29.5}, "r²SCAN-D4 against ωB97M-V": {"on_each_member's_sign": {"agree": 9, "disagree": 0}, "on_each_pair's_order": {"agree": 29, "disagree": 0, "too_close_to_tell": 7}, "mean_difference": -1.2, "mean_absolute_difference_as_percent_of_the_mean_size": 2.6, "mean_absolute_difference_in_changes_between_members_as_percent_of_their_mean_size": 10.8}, "LC-ωPBE-D3(BJ) against ωB97M-V": {"on_each_member's_sign": {"agree": 9, "disagree": 0}, "on_each_pair's_order": {"agree": 27, "disagree": 0, "too_close_to_tell": 9}, "mean_difference": 2.04, "mean_absolute_difference_as_percent_of_the_mean_size": 3.8, "mean_absolute_difference_in_changes_between_members_as_percent_of_their_mean_size": 15.8}, "ωB97M-V in C-PCM against ωB97M-V": {"on_each_member's_sign": {"agree": 9, "disagree": 0}, "on_each_pair's_order": {"agree": 25, "disagree": 1, "too_close_to_tell": 10}, "mean_difference": -0.1, "mean_absolute_difference_as_percent_of_the_mean_size": 6.7, "mean_absolute_difference_in_changes_between_members_as_percent_of_their_mean_size": 29.4}}}, {"quantity": "the path's highest free energy above the separate reactants at 25 °C, in kJ/mol", "methods_and_checks": ["Each cluster is a free molecule, whose name gives the bond that breaks after a dash, or as atoms 1 and 2 of its SMILES, and one step's rate isn't a film's etch rate. The functionals' values are def2-TZVPD single points by PySCF 2.15.1, in SMD water unless another continuum is named, on B3LYP-D4's structures, which a learned potential proposed, and with B3LYP-D4's vibrations. Any CCSD(T) is Psi4 1.11's DLPNO, with MP2's correction to the basis limit and ωB97M-V's solvation. The separate reactants are the cluster alone, and the etchant with its waters, each at 1 mol/L but for water, which is pure. Every method's barrier is along the path whose top is the lowest found by ωB97M-V, though it may start from a minimum beside that path, and every method's highest free energy is on that same path, which needn't be the lowest by the other methods. These calculations missed their check against measurements. ωB97M-V's barriers are 13 kJ/mol (17%) off on average for molecules in water, and order 49 of 53 clearly different pairs rightly, but its differences are about as far off as the measured ones are large. Against films' etch rates it's 27 kJ/mol (30%) off for Si, Ge and their compounds, and 44 (54%) too low for metals' oxides. It orders only 24 of 35 clear pairs of films rightly, and wrongly makes nitride faster than silica in dilute HF, and Ge slower than Si in H₂O₂.", "A metal starts with at most four neighbours here, fewer than it has in many solids, and so may react far more easily than its film. Its levels include its uptake of water, which is taken to be fast, so they aren't like for like with a nonmetal's. It can take up only the case's own few waters, which it shares with any second metal, so it may still have too few.", {"for": ["OH⁻", "H₃O⁺ (hydrolysis)"], "about": "Water's own path also runs in such a bath, so a barrier above water's doesn't mean that this etchant slows the step."}, {"for": ["HF with H₃O⁺", "HCl"], "about": "The etchant's parts start together, and the cost of bringing them together from a dilute bath is left out."}], "members": [{"member": "water", "ωB97M-V": -153.9, "PBE0-D3(BJ)": -135.1, "r²SCAN-D4": -169.7, "LC-ωPBE-D3(BJ)": -155.5, "ωB97M-V in C-PCM": -124.4}, {"member": "OH⁻", "ωB97M-V": -72.5, "PBE0-D3(BJ)": -46.8, "r²SCAN-D4": -82.3, "LC-ωPBE-D3(BJ)": -61.5, "ωB97M-V in C-PCM": -41.6}, {"member": "H₃O⁺ (hydrolysis)", "ωB97M-V": -269.3, "PBE0-D3(BJ)": -251.3, "r²SCAN-D4": -283.6, "LC-ωPBE-D3(BJ)": -274.6, "ωB97M-V in C-PCM": -257.0}, {"member": "HF", "ωB97M-V": -189.7, "PBE0-D3(BJ)": -168.4, "r²SCAN-D4": -200.8, "LC-ωPBE-D3(BJ)": -192.4, "ωB97M-V in C-PCM": -170.9}, {"member": "F⁻", "ωB97M-V": -63.2, "PBE0-D3(BJ)": -37.1, "r²SCAN-D4": -75.7, "LC-ωPBE-D3(BJ)": -51.8, "ωB97M-V in C-PCM": -43.4}, {"member": "HF₂⁻", "ωB97M-V": -129.0, "PBE0-D3(BJ)": -108.1, "r²SCAN-D4": -144.9, "LC-ωPBE-D3(BJ)": -125.6, "ωB97M-V in C-PCM": -108.9}, {"member": "HF with H₃O⁺", "ωB97M-V": -346.0, "PBE0-D3(BJ)": -324.0, "r²SCAN-D4": -354.2, "LC-ωPBE-D3(BJ)": -351.6, "ωB97M-V in C-PCM": -345.7}, {"member": "HCl", "ωB97M-V": -228.6, "PBE0-D3(BJ)": -206.9, "r²SCAN-D4": -235.2, "LC-ωPBE-D3(BJ)": -228.6, "ωB97M-V in C-PCM": -215.7}, {"member": "H₂O₂, keeping its O–O bond", "ωB97M-V": -169.4, "PBE0-D3(BJ)": -152.2, "r²SCAN-D4": -191.7, "LC-ωPBE-D3(BJ)": -171.5, "ωB97M-V in C-PCM": -140.2}], "agreement": {"margin": 4.0, "all methods": {"on_each_member's_sign": {"agree": 9, "disagree": 0}, "on_each_pair's_order": {"agree": 35, "disagree": 0, "too_close_to_tell": 1}}, "PBE0-D3(BJ) against ωB97M-V": {"on_each_member's_sign": {"agree": 9, "disagree": 0}, "on_each_pair's_order": {"agree": 36, "disagree": 0}, "mean_difference": 21.3, "mean_absolute_difference_as_percent_of_the_mean_size": 11.8, "mean_absolute_difference_in_changes_between_members_as_percent_of_their_mean_size": 3.4}, "r²SCAN-D4 against ωB97M-V": {"on_each_member's_sign": {"agree": 9, "disagree": 0}, "on_each_pair's_order": {"agree": 36, "disagree": 0}, "mean_difference": -12.9, "mean_absolute_difference_as_percent_of_the_mean_size": 7.2, "mean_absolute_difference_in_changes_between_members_as_percent_of_their_mean_size": 5.2}, "LC-ωPBE-D3(BJ) against ωB97M-V": {"on_each_member's_sign": {"agree": 9, "disagree": 0}, "on_each_pair's_order": {"agree": 36, "disagree": 0}, "mean_difference": 0.944, "mean_absolute_difference_as_percent_of_the_mean_size": 2.7, "mean_absolute_difference_in_changes_between_members_as_percent_of_their_mean_size": 6.7}, "ωB97M-V in C-PCM against ωB97M-V": {"on_each_member's_sign": {"agree": 9, "disagree": 0}, "on_each_pair's_order": {"agree": 35, "disagree": 0, "too_close_to_tell": 1}, "mean_difference": 19.3, "mean_absolute_difference_as_percent_of_the_mean_size": 10.7, "mean_absolute_difference_in_changes_between_members_as_percent_of_their_mean_size": 10.6}}}, {"quantity": "the free energy of the whole reaction with the neutral reagent, between separate molecules with no explicit water at 25 °C, in kJ/mol", "methods_and_checks": ["Each cluster is a free molecule, whose name gives the bond that breaks after a dash, or as atoms 1 and 2 of its SMILES, and one step's rate isn't a film's etch rate. The functionals' values are def2-TZVPD single points by PySCF 2.15.1, in SMD water unless another continuum is named, on B3LYP-D4's structures, which a learned potential proposed, and with B3LYP-D4's vibrations. Any CCSD(T) is Psi4 1.11's DLPNO, with MP2's correction to the basis limit and ωB97M-V's solvation. The separate reactants are the cluster alone, and the etchant with its waters, each at 1 mol/L but for water, which is pure.", "Against eight measured equilibria, ωB97M-V's net reactions are 28 kJ/mol (109%) too favourable for the four in which HF replaces a borate's OH, and 6 (47%) off on average for the rest.", {"for": ["HF"], "about": "Against the NBS tables (Wagman et al., J. Phys. Chem. Ref. Data 11, Suppl. 2, 1982), ωB97M-V in SMD hydrates a lone HF 14 kJ/mol (43%) too weakly, and a water 4 kJ/mol (16%) too strongly, which by itself makes the side with HF too high."}], "members": [{"member": "water", "note": "The form of [NH2][In]([NH2])(<-[NH3])[NH][In]([NH2])([NH2])<-[NH3] that is used has NH₂(In) and NH₂(In)(In) in place of the named form's NH(In)(In) and NH₃(In), since none was found that is clearly lower by ωB97M-V.", "ωB97M-V": -23.9, "PBE0-D3(BJ)": -16.5, "r²SCAN-D4": -24.8, "LC-ωPBE-D3(BJ)": -19.7, "CCSD(T)": -22.0, "ωB97M-V in C-PCM": -21.2}, {"member": "HF", "note": "The form of [NH2][In]([NH2])(<-[NH3])[NH][In]([NH2])([NH2])<-[NH3] that is used has NH₂(In) and NH₂(In)(In) in place of the named form's NH(In)(In) and NH₃(In), since none was found that is clearly lower by ωB97M-V.", "ωB97M-V": -76.1, "PBE0-D3(BJ)": -68.1, "r²SCAN-D4": -78.6, "LC-ωPBE-D3(BJ)": -74.6, "CCSD(T)": -69.7, "ωB97M-V in C-PCM": -74.2}, {"member": "HCl", "note": "The form of [NH2][In]([NH2])(<-[NH3])[NH][In]([NH2])([NH2])<-[NH3] that is used has NH₂(In) and NH₂(In)(In) in place of the named form's NH(In)(In) and NH₃(In), since none was found that is clearly lower by ωB97M-V.", "ωB97M-V": -122.7, "PBE0-D3(BJ)": -120.1, "r²SCAN-D4": -123.9, "LC-ωPBE-D3(BJ)": -117.0, "CCSD(T)": -119.4, "ωB97M-V in C-PCM": -122.5}, {"member": "H₂O₂, keeping its O–O bond", "note": "The form of [NH2][In]([NH2])(<-[NH3])[NH][In]([NH2])([NH2])<-[NH3] that is used has NH₂(In) and NH₂(In)(In) in place of the named form's NH(In)(In) and NH₃(In), since none was found that is clearly lower by ωB97M-V.", "ωB97M-V": -24.3, "PBE0-D3(BJ)": -16.3, "r²SCAN-D4": -27.7, "LC-ωPBE-D3(BJ)": -18.8, "CCSD(T)": -23.3, "ωB97M-V in C-PCM": -19.8}], "agreement": {"margin": 4.0, "all methods": {"on_each_member's_sign": {"agree": 4, "disagree": 0}, "on_each_pair's_order": {"agree": 5, "disagree": 0, "too_close_to_tell": 1}}, "PBE0-D3(BJ) against ωB97M-V": {"on_each_member's_sign": {"agree": 4, "disagree": 0}, "on_each_pair's_order": {"agree": 5, "disagree": 0, "too_close_to_tell": 1}, "mean_difference": 6.5, "mean_absolute_difference_as_percent_of_the_mean_size": 10.5, "mean_absolute_difference_in_changes_between_members_as_percent_of_their_mean_size": 4.8}, "r²SCAN-D4 against ωB97M-V": {"on_each_member's_sign": {"agree": 4, "disagree": 0}, "on_each_pair's_order": {"agree": 5, "disagree": 0, "too_close_to_tell": 1}, "mean_difference": -2.0, "mean_absolute_difference_as_percent_of_the_mean_size": 3.2, "mean_absolute_difference_in_changes_between_members_as_percent_of_their_mean_size": 2.5}, "LC-ωPBE-D3(BJ) against ωB97M-V": {"on_each_member's_sign": {"agree": 4, "disagree": 0}, "on_each_pair's_order": {"agree": 5, "disagree": 0, "too_close_to_tell": 1}, "mean_difference": 4.23, "mean_absolute_difference_as_percent_of_the_mean_size": 6.8, "mean_absolute_difference_in_changes_between_members_as_percent_of_their_mean_size": 4.0}, "CCSD(T) against ωB97M-V": {"on_each_member's_sign": {"agree": 4, "disagree": 0}, "on_each_pair's_order": {"agree": 5, "disagree": 0, "too_close_to_tell": 1}, "mean_difference": 3.15, "mean_absolute_difference_as_percent_of_the_mean_size": 5.1, "mean_absolute_difference_in_changes_between_members_as_percent_of_their_mean_size": 5.1}, "ωB97M-V in C-PCM against ωB97M-V": {"on_each_member's_sign": {"agree": 4, "disagree": 0}, "on_each_pair's_order": {"agree": 5, "disagree": 0, "too_close_to_tell": 1}, "mean_difference": 2.32, "mean_absolute_difference_as_percent_of_the_mean_size": 3.8, "mean_absolute_difference_in_changes_between_members_as_percent_of_their_mean_size": 3.9}}}]}